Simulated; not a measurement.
{"title": "Later ligand exchange, on hydroxylated monoclinic HfO₂(001), with 7.6 bridging OH per nm²: first Si₂Cl₆ binds at O–H and loses Cl as HCl; and in this step the grafted group loses Cl as HCl to another O–H", "sort": "later ligand exchange", "process": "Steps of this sort occur in a precursor's half-cycle of atomic layer deposition. These molecules and this surface are one of many combinations that were calculated for comparison, and need not be a working process.", "equation": "O–H* + O–Si(SiCl₃)Cl₂* → (O)₂Si(SiCl₃)Cl* + HCl", "notation": "A star marks what is bound to the surface. The atoms before a grafted atom count the surface's hydrogens that its ligands have taken, and it may be bonded to more. SiCl₃ is trichlorosilyl.", "surface": "hydroxylated monoclinic HfO₂(001), with 7.6 bridging OH per nm², carrying the product of O–H* + Si₂Cl₆ → O–Si(SiCl₃)Cl₂* + HCl. Its Si atom is bonded to two O and one OH of the face's own", "molecules": ["Si₂Cl₆, hexachlorodisilane (HCDS)", "HCl, hydrogen chloride"], "series": [{"series": "on several surfaces: first Si₂Cl₆ binds at X–H and loses Cl as HCl; and in this step the grafted group loses Cl as HCl to another X–H", "what_changes": "the surface", "here": "hydroxylated monoclinic HfO₂(001), with 7.6 bridging OH per nm²"}, {"series": "on hydroxylated monoclinic HfO₂(001), with 7.6 bridging OH per nm²: first a precursor of Si binds at O–H and loses Cl as HCl; and in this step the grafted group loses Cl as HCl to another O–H", "what_changes": "the rest of the precursor", "here": "Si₂Cl₆"}, {"series": "on hydroxylated monoclinic HfO₂(001), with 7.6 bridging OH per nm²: Si₂Cl₆ loses one Cl after another, the first as it arrives from the gas", "what_changes": "the number of ligands already lost", "here": 1}], "method": {"slab": "The slab was cut from the bulk crystal, with 4 trilayers, of which the lowest is held. Water was split on it, at places that were sought with the learned potential PET-MAD and ranked in r²SCAN+rVV10. Its back has the same ending, which is held too. The cell has r²SCAN+rVV10's own lattice constants. For this record DFT relaxed all but the 36 held atoms of the slab's 126 (Hf₃₂Si₂H₁₅O₇₂Cl₅), in a periodic cell of 10.18 by 10.37 Å at 90° (1.06 nm²) that is 27.5 Å high. Any DFT that went into making the slab beforehand, as for its lattice constants, was done in our DFT code, another plane-wave PAW code.", "dft": "Plane-wave PAW DFT in VASP 6.6.1, with a cutoff of 500 eV, the Γ point alone, Gaussian smearing of 0.01 eV and a dipole correction. Each gas is one molecule in a box, at the same cutoff. The PAW datasets are VASP's Cl_h, H_GW, Hf_sv_GW, O_GW_new and Si, whose projectors are applied in real space on slabs. Structures were converged on r²SCAN+rVV10's own forces, to 0.03 eV/Å unless a doubt says otherwise, by our optimiser, in which a learned potential only chooses the next point. Each energy is then a single point from a fresh start, with its total moment held at a whole number. Where a closed shell on a slab had orbitals that polarise easily, or a narrow gap, a start with opposed moments was tried too, and a triplet if that won, if the gap was narrow or, in r²SCAN+rVV10, if one atom had filled and empty levels close together. A molecule with a small gap was tried at other total moments. Other methods began from r²SCAN+rVV10's moments, and on a slab kept an open shell's total. The lowest state is given, and that search can miss a lower one. The values in HSE06-D3(BJ), rev-vdW-DF2 and RPBE are such single points on r²SCAN+rVV10's structures, and not those methods' own minima or saddles. RPBE has no dispersion term, so can put a state that dispersion binds, as it does a large adsorbed molecule, far too high. Short launches in RPBE start each run, seed its spins, and print the charges of r²SCAN+rVV10's orbitals, which they then hold still. Their energies and forces, of which VASP can warn, aren't used.", "search": "Paths were searched with the potential PET-MAD (PET-MAD-S 1.6, learned from r²SCAN without spin), with D3(BJ) added. From 24 choices of reacting atoms it relaxed 228 poses with the bonds half made, tried to climb from 40 of them to saddles, and drove the bonds from 20 other starts, and found 13 paths, repeats included. The choices were of these sorts: at an OH bonded to two Hf and one Si, with that group's own hydrogen; at an OH bonded to two Hf, with that group's own hydrogen; at an OH bonded to two Hf, with the proton of a neighbour, an OH bonded to two Hf; at an OH bonded to two Hf and one Si, with the proton of a neighbour, an OH bonded to two Hf; at an O atom bonded to three Hf, with the proton of a neighbour, an OH bonded to two Hf; with the proton of an OH bonded to two Hf, the Si keeping the bonds that it has. A second learned potential made 164 further searches for saddles. The path that is given began as the second potential's proposal. 5 of the lowest paths were then tried in DFT. The record gives one that runs downhill from the gas if there is one, and otherwise the lowest, preferring those without side reactions. Each saddle has a negative curvature in DFT, and was followed down on both sides. A lower path, or another reaction altogether, may exist.", "zero_point_terms": "They are harmonic, from the vibrations of 13 atoms at and around the reacting bonds, with all the others held. Each is for r²SCAN+rVV10's own states, and needn't suit a method whose value is between others. DFT's are from central differences of 0.03 Å, which soften the turning of an X–H, so that a free H₂'s or HF's reads up to about 200i cm⁻¹. "}, "known_errors": ["This sort of step missed our check against measurements. Against 4 measured apparent activation energies, of silanes with silica's OH and of water with Al–CH₃, with zero-point terms added, r²SCAN+rVV10 was off by 0.27 eV on average (31% of their mean size), and too low in 2. On the same structures the error was 0.26 eV (30%) in HSE06-D3(BJ), 0.28 eV (33%) in rev-vdW-DF2, 0.48 eV (56%) in RPBE. Of 5 differences over 0.3 eV between those cases, r²SCAN+rVV10 had the right sign in 3, and was off by 0.45 eV (55%) on average. One reference was measured in supercritical CO₂, and one is our slope through two measured rates. No barrier of a metal precursor, or on a nitride, was checked. As a rough test of energies, one molecule's ligand exchanges in r²SCAN+rVV10 released this share of a whole cycle's measured heat, which includes the film's condensation: 72% for Al₂O₃. These checks, and any counts of repeated searches, are from calculations in our DFT code, another code. On our DFT code's structures for 81 cases, VASP's barriers and energies differed from that code's by a mean 0.016 eV in r²SCAN+rVV10 (1.4% of their mean size), by 0.009 eV or less in HSE06-D3(BJ) and RPBE (under 1%), and by 0.031 eV in rev-vdW-DF2 (3%). In the 38 quickest of 64 cases that were repeated whole, r²SCAN+rVV10's values differed by a median 0.013 eV (1%). But three of those searches ended with another path or site, and had values up to fourfold, or 1.5 eV, apart.", "In 97 random steps of this kind, searched with one potential, a second search with twice the tries found a path more than 0.1 eV lower, or one with no barrier, in 16, where barriers averaged 0.9 eV. Three slower ones hadn't ended, and neither search can find a mechanism that wasn't among its routes.", "In our DFT code, a finer k-mesh moved barriers and reaction energies by under 0.01 eV on average (under 1%), and by 0.17 eV at most.", "Energies are electronic ones, extrapolated to no smearing, with no zero-point, thermal or entropy terms and no spin–orbit coupling. They hold for this slab and coverage, and the slab's size wasn't varied for this case."], "doubts": ["Some of these results are doubtful; see the notes after them."], "reacting_bonds": {"site_and_mechanism": "with the proton of an OH bonded to two Hf, the Si keeping the bonds that it has", "bonds_to_form": ["H118–Cl126"], "bonds_to_break": ["O113–H118", "Si120–Cl126"], "bonds_free_to_break_or_stay": ["Hf99–Cl126"]}, "outcome": "Two saddles were found on the path. After that the atoms had to be dragged into the product's bonding, and fell out of it when they were let go, so the path's end is no minimum. The path's end lies 0.47 eV above saddle 1, so the whole step needs more than its barrier. The path's largest rise is from intermediate 3 to the products apart.", "values": [{"quantity": "barrier, for a part of the step", "definition": "The energy of saddle 1 less that of the surface before the step. It's the path's largest rise from a minimum to a later saddle.", "eV": {"r²SCAN+rVV10": 1.29, "HSE06-D3(BJ)": 1.31, "rev-vdW-DF2": 1.3, "RPBE": 1.37}, "agreement": "The slab's 3 methods with dispersion span 0.02 eV, or 2% of r²SCAN+rVV10's value.", "zero_point_term_to_add_eV": {"r²SCAN+rVV10": 0.0}}, {"quantity": "largest rise", "definition": "Each method's own largest rise from one state to a later one, between the reactants and the products, among the states that it calculated. In r²SCAN+rVV10 it's from intermediate 3 to the products apart.", "eV": {"r²SCAN+rVV10": 2.2, "HSE06-D3(BJ)": 2.22, "rev-vdW-DF2": 1.96, "RPBE": 1.37}, "agreement": "The slab's 3 methods with dispersion span 0.26 eV, or 12% of r²SCAN+rVV10's value.", "zero_point_term_to_add_eV": {"r²SCAN+rVV10": -0.15}}, {"quantity": "reaction energy", "definition": "The energy of the products apart less that of the surface before the step. It's negative where the step releases energy. The surface after was relaxed from this path's end, and may not be in its lowest form.", "eV": {"r²SCAN+rVV10": 1.8, "HSE06-D3(BJ)": 1.81, "rev-vdW-DF2": 1.67, "RPBE": 0.71}, "agreement": "The slab's 3 methods with dispersion agree on the sign, and span 0.14 eV, or 8% of r²SCAN+rVV10's value. RPBE, without dispersion, has the same sign as r²SCAN+rVV10.", "zero_point_term_to_add_eV": {"r²SCAN+rVV10": -0.14}}, {"quantity": "reaction energy to the lowest product found", "definition": "The same equation's energy, to the lowest product of a separate search over sites and conformers, which a learned potential proposed and DFT relaxed. No path to that product was calculated. This case's series take this value. Its route or site, before it relaxed: at an OH bonded to two Hf and one Si, with that group's own hydrogen. In it O116 is bonded to Si120, Hf100 and Hf95; Si120 is bonded to O101, O105, O116, Si122, Cl126 and Hf100.", "eV": {"r²SCAN+rVV10": 0.77, "HSE06-D3(BJ)": 0.74, "rev-vdW-DF2": 0.71, "RPBE": -0.17}, "agreement": "The slab's 3 methods with dispersion agree on the sign, and span 0.06 eV, or 8% of r²SCAN+rVV10's value. RPBE, without dispersion, has the opposite sign to r²SCAN+rVV10."}], "notes": ["Where two minima follow each other on the path, the saddle between them wasn't located. They can differ in conformation or in bonding.", "No rate is given, since the barrier or the vibrations that were calculated don't support one.", "HSE06-D3(BJ)'s exact exchange is on VASP's coarser grid (PRECFOCK = Fast). "], "states": {"about": "All of these are r²SCAN+rVV10's, unless a key names another method. An atom's number is its place in the cell, and a bonded neighbour is any atom within about 1.3 times the sum of the covalent radii, which at a saddle can be a mere contact. Energies count from the surface before the step, with any arriving gas far away. An imaginary wavenumber is from DFT's curvature along a direction that the optimiser's model gave, so its size is roughly a lower limit. Stiff vibrations are the harmonic ones above 1300 cm⁻¹, of the atoms around the reacting bonds alone. A slab's gap and edges are those of the whole thin slab at its k-points, surface states and underside included, so they aren't the material's own. Where a molecule has no bound empty level, its LUMO is a state of its box. The dipole is the whole cell's, and is positive where its positive end is on top. Bader's charges are from VASP's smooth valence density, in basins that critic2 found, and in tests lay up to 0.23 e from those of our DFT code (about 6% of Si's, and 10% of H's). ", "in_order": [{"state": "the surface before the step", "is": "a minimum", "energy_eV": 0.0, "lengths_Å": {"H118–Cl126": 4.12, "O113–H118": 0.97, "Si120–Cl126": 2.26, "Hf99–Cl126": 2.68}, "stiff_vibrations_per_cm": [3694, 3698], "bonded_neighbours_Å": {"Hf99": "O106 1.98, O90 2.08, O88 2.11, O115 2.12, O101 2.20, O81 2.27, Cl126 2.68", "O113": "H118 0.97, Hf93 2.14, Hf97 2.15", "H118": "O113 0.97", "Si120": "O101 1.72, O105 1.79, O116 1.86, Cl125 2.22, Cl126 2.26, Si122 2.39", "Cl126": "Si120 2.26, Hf99 2.68"}, "bader_charges_e": {"Hf99": 2.63, "O113": -1.34, "H118": 0.67, "Si120": 2.82, "Cl126": -0.73}, "gap_eV": {"r²SCAN+rVV10": 3.91, "HSE06-D3(BJ)": 4.78}, "band_edges_from_the_vacuum_eV": {"r²SCAN+rVV10": {"highest_filled": -7.03, "lowest_empty": -3.13}, "HSE06-D3(BJ)": {"highest_filled": -7.55, "lowest_empty": -2.78}}, "dipole_e_Å": -0.47}, {"state": "the path's start", "is": "a minimum", "energy_eV": 0.0, "lengths_Å": {"H118–Cl126": 4.12, "O113–H118": 0.97, "Si120–Cl126": 2.26, "Hf99–Cl126": 2.68}}, {"state": "saddle 1", "is": "a saddle", "energy_eV": 1.29, "lengths_Å": {"H118–Cl126": 2.29, "O113–H118": 0.97, "Si120–Cl126": 3.24, "Hf99–Cl126": 4.09}, "angles_deg": {"O113–H118–Cl126": 117, "Si120–Cl126–H118": 92, "Hf99–Cl126–H118": 125}, "stiff_vibrations_per_cm": [3641, 3685], "bonded_neighbours_Å": {"Hf99": "O106 1.96, O90 2.06, O88 2.09, O115 2.11, O101 2.24, O81 2.26, Cl125 3.01", "O113": "H118 0.97, Hf97 2.11, Hf93 2.15", "H118": "O113 0.97", "Si120": "O105 1.67, O101 1.69, O116 1.86, Cl125 2.18, Si122 2.37", "Cl126": "Hf93 2.76"}, "bader_charges_e": {"Hf99": 2.63, "O113": -1.33, "H118": 0.67, "Si120": 2.76, "Cl126": -0.72}, "gap_eV": {"r²SCAN+rVV10": 3.86, "HSE06-D3(BJ)": 4.84}, "dipole_e_Å": -0.34, "other_bonds_since_the_reactants": "Hf93–Cl126 and Hf99–Cl125 formed"}, {"state": "intermediate 1", "is": "a minimum", "energy_eV": -0.13, "lengths_Å": {"H118–Cl126": 4.93, "O113–H118": 0.96, "Si120–Cl126": 4.46, "Hf99–Cl126": 4.94}, "other_bonds_since_the_reactants": "Hf98–Cl126 and Hf99–Cl125 formed, and Hf100–Cl121 parted"}, {"state": "intermediate 2", "is": "a minimum", "energy_eV": -0.17, "lengths_Å": {"H118–Cl126": 4.43, "O113–H118": 0.96, "Si120–Cl126": 4.42, "Hf99–Cl126": 4.95}, "stiff_vibrations_per_cm": [3624, 3840], "bonded_neighbours_Å": {"Hf99": "O106 1.97, O90 2.07, O88 2.10, O115 2.12, O101 2.27, O81 2.27, Cl125 2.72", "O113": "H118 0.96, Hf93 2.14, Hf97 2.17", "H118": "O113 0.96", "Si120": "O101 1.65, O105 1.67, O116 1.85, Cl125 2.27, Si122 2.34", "Cl126": "Hf98 2.55"}, "bader_charges_e": {"Hf99": 2.62, "O113": -1.33, "H118": 0.66, "Si120": 2.54, "Cl126": -0.72}, "gap_eV": {"r²SCAN+rVV10": 4.09, "HSE06-D3(BJ)": 5.1}, "dipole_e_Å": -0.28, "other_bonds_since_the_reactants": "Hf98–Cl126 and Hf99–Cl125 formed, and Hf100–Cl121 parted"}, {"state": "saddle 2", "is": "a saddle", "energy_eV": 1.09, "lengths_Å": {"H118–Cl126": 1.7, "O113–H118": 1.08, "Si120–Cl126": 3.71, "Hf99–Cl126": 5.7}, "angles_deg": {"O113–H118–Cl126": 169, "Si120–Cl126–H118": 81, "Hf99–Cl126–H118": 78}, "stiff_vibrations_per_cm": [1837, 3610], "bonded_neighbours_Å": {"Hf99": "O106 1.98, O90 2.07, O88 2.11, O115 2.12, O101 2.26, O81 2.26, Cl125 2.63", "O113": "H118 1.08, Hf93 2.07, Hf97 2.08", "H118": "O113 1.08", "Si120": "O105 1.66, O101 1.67, O116 1.90, Cl125 2.25, Si122 2.34", "Cl126": "none"}, "bader_charges_e": {"Hf99": 2.62, "O113": -1.3, "H118": 0.61, "Si120": 2.45, "Cl126": -0.74}, "gap_eV": {"r²SCAN+rVV10": 2.79, "HSE06-D3(BJ)": 3.73}, "dipole_e_Å": -0.79, "other_bonds_since_the_reactants": "Hf99–Cl125 formed, and Hf100–Cl121 parted"}, {"state": "intermediate 3", "is": "a minimum", "energy_eV": -0.4, "lengths_Å": {"H118–Cl126": 2.42, "O113–H118": 0.97, "Si120–Cl126": 3.45, "Hf99–Cl126": 4.92}, "stiff_vibrations_per_cm": [3589, 3609], "bonded_neighbours_Å": {"Hf99": "O106 1.94, O90 2.08, O88 2.11, O115 2.14, O101 2.24, O81 2.26, Cl125 2.72", "O113": "H118 0.97, Hf93 2.14, Hf97 2.17", "H118": "O113 0.97", "Si120": "O105 1.65, O101 1.65, O116 1.85, Cl125 2.28, Si122 2.34", "Cl126": "Hf100 2.54"}, "bader_charges_e": {"Hf99": 2.61, "O113": -1.32, "H118": 0.65, "Si120": 2.59, "Cl126": -0.7}, "gap_eV": {"r²SCAN+rVV10": 4.36, "HSE06-D3(BJ)": 5.38}, "dipole_e_Å": -0.37, "other_bonds_since_the_reactants": "Hf99–Cl125 and Hf100–Cl126 formed, and Hf100–Cl121 parted"}, {"state": "the path's end", "is": "no minimum, but the point to which the atoms were dragged", "energy_eV": 1.76, "lengths_Å": {"H118–Cl126": 1.28, "O113–H118": 6.01, "Si120–Cl126": 6.67, "Hf99–Cl126": 8.65}, "other_bonds_since_the_reactants": "Hf99–Cl125 formed, and Hf100–Cl121 parted"}, {"state": "the surface after the step", "is": "a minimum", "stiff_vibrations_per_cm": [3624], "bonded_neighbours_Å": {"Hf99": "O106 1.97, O90 2.05, O88 2.10, O115 2.13, O81 2.25, O101 2.26, Cl125 2.73", "O113": "Hf93 1.97, Hf97 1.98", "Si120": "O101 1.65, O105 1.66, O116 1.85, Cl125 2.28, Si122 2.35"}, "bader_charges_e": {"Hf99": 2.62, "O113": -1.22, "Si120": 2.56}, "gap_eV": {"r²SCAN+rVV10": 4.45, "HSE06-D3(BJ)": 5.56}, "band_edges_from_the_vacuum_eV": {"r²SCAN+rVV10": {"highest_filled": -7.12, "lowest_empty": -2.67}, "HSE06-D3(BJ)": {"highest_filled": -7.85, "lowest_empty": -2.29}}, "dipole_e_Å": -0.2, "other_bonds_since_the_reactants": "Hf99–Cl125 formed, and Hf100–Cl121 parted"}, {"state": "the leaving gas", "is": "a molecule of HCl", "lengths_Å": {"H118–Cl126": 1.28}, "stiff_vibrations_per_cm": [2974], "bonded_neighbours_Å": {"H118": "Cl126 1.28", "Cl126": "H118 1.28"}, "bader_charges_e": {"H118": 0.29, "Cl126": -0.29}, "homo_lumo_gap_eV": {"r²SCAN+rVV10": 7.79, "HSE06-D3(BJ)": 8.31}}]}, "structures": {"about": "Positions in Å of the reacting groups and the atoms that hold them, with the vacuum along +z. The slab is periodic in its plane, so two bonded atoms may be printed a cell apart. The minima and saddles are r²SCAN+rVV10's.", "the path's start": "O81 2.70 6.47 14.16; O88 3.20 3.95 14.45; O90 4.96 6.94 15.19; Hf93 6.70 7.94 15.46; Hf97 8.85 10.56 15.76; Hf99 3.73 5.41 15.88; O101 5.62 4.37 16.31; O105 7.24 6.27 16.70; O106 2.19 6.39 16.63; O113 8.03 8.89 16.84; O115 2.90 3.79 16.96; O116 7.88 3.94 17.13; H118 7.99 8.73 17.79; Si120 6.46 4.99 17.68; Si122 7.80 5.94 19.42; Cl125 5.71 3.32 18.95; Cl126 4.69 6.30 18.22", "saddle 1": "O81 2.71 6.47 14.18; O88 3.19 3.97 14.43; O90 4.97 6.90 15.25; Hf93 6.66 7.99 15.59; Hf97 8.87 10.55 15.76; Hf99 3.74 5.38 15.87; O101 5.67 4.35 16.35; O105 7.32 6.25 16.71; O106 2.30 6.41 16.69; O113 8.12 8.92 16.86; O115 2.91 3.73 16.88; O116 7.89 3.88 17.09; H118 7.82 8.89 17.79; Si120 6.56 5.07 17.60; Si122 7.92 5.34 19.52; Cl125 4.70 5.22 18.73; Cl126 5.70 8.14 18.17", "saddle 2": "O81 2.71 6.48 14.16; O88 3.19 3.96 14.46; O90 5.01 6.87 15.17; Hf93 6.73 7.99 15.46; Hf97 8.82 10.55 15.79; Hf99 3.72 5.42 15.89; O101 5.61 4.30 16.41; O105 7.35 6.30 16.76; O106 2.16 6.39 16.62; O113 8.01 8.92 16.79; O115 2.89 3.80 16.97; O116 7.94 3.99 17.08; H118 7.82 8.70 17.84; Si120 6.49 5.12 17.57; Si122 6.53 4.21 19.73; Cl125 4.69 6.34 18.16; Cl126 7.22 8.28 19.37", "the surface after the step": "O81 2.71 6.48 14.17; O88 3.18 3.97 14.46; O90 5.01 6.88 15.21; Hf93 6.76 8.02 15.50; Hf97 8.78 0.13 15.83; Hf99 3.72 5.43 15.88; O101 5.61 4.29 16.42; O105 7.39 6.29 16.82; O106 2.18 6.40 16.64; O113 7.90 9.00 16.79; O115 2.89 3.81 16.98; O116 7.95 3.98 17.08; Si120 6.53 5.07 17.55; Si122 6.54 4.23 19.74; Cl125 4.79 6.39 18.20"}, "notes_on_the_results": {"doubts": ["At saddle 1 none of the step's own bonds is clearly forming or breaking: each is either well beyond a bond's length or little changed by the unstable mode, in which Cl125 moves most. So it's either a very loose saddle or that of another motion on the way, such as a group's turning. Values that rest on it are this path's, and a better path may lie lower.", "This path's product lies 1.0 eV above the lowest that was found in r²SCAN+rVV10, so the rise to it is this path's alone, and the step's may be far lower."]}, "run_times": ["search for the lowest product with the learned potential PET-MAD and D3(BJ), 2 runs (126 to 128 atoms): 489 to 987 s each on 16 vCPUs (AMD EPYC).", "first guesses at the step's saddles with the learned potential PET-MAD and D3(BJ), 2 runs (126 to 128 atoms): 507 to 553 s each on 16 vCPUs (AMD EPYC).", "relaxations with a learned potential, and not DFT, 2 runs (124 to 126 atoms): 26 to 46 s each on one shared H100.", "checks of the proposed structures with the learned potential PET-MAD and D3(BJ), 3 runs (126 to 128 atoms): 55 to 344 s each on 8 vCPUs (AMD EPYC).", "r²SCAN+rVV10 relaxation in VASP, with the learned potential PET-MAD choosing the steps, 10 runs (120 to 126 atoms): 458 to 1,306 s each on 32 vCPUs (AMD EPYC, Intel Xeon).", "r²SCAN+rVV10 single point in VASP, after a rough start in RPBE, 17 runs (120 to 126 atoms): 329 to 919 s each on 32 vCPUs (AMD EPYC, Intel Xeon).", "r²SCAN+rVV10 relaxation of a molecule in VASP, with the learned potential PET-MAD choosing the steps, 2 runs (2 to 8 atoms): 52 to 668 s each on 8 vCPUs (AMD EPYC).", "r²SCAN+rVV10 single point of a molecule in VASP, after a rough start in RPBE, 2 runs (2 to 8 atoms): 88 to 175 s each on 8 vCPUs (AMD EPYC).", "search for the step's paths with the learned potential PET-MAD and D3(BJ) (126 atoms): 7,245 s on 16 vCPUs (AMD EPYC).", "searches for saddles and their ends with a learned potential, and not DFT, 3 runs (126 atoms): 16 to 448 s each on one shared H100.", "turning groups about their bonds, with no energies: 3 s on 4 vCPUs (AMD EPYC).", "r²SCAN+rVV10 search for saddles and their ends in VASP, with the learned potential PET-MAD choosing the steps (126 atoms): 42,654 s on 32 vCPUs (Intel Xeon).", "rev-vdW-DF2 single point in VASP, after a rough start in RPBE, 7 runs (124 to 126 atoms): 234 to 493 s each on 16 vCPUs (AMD EPYC, Intel Xeon).", "RPBE single point in VASP, after a rough start in RPBE, 7 runs (124 to 126 atoms): 181 to 837 s each on 16 vCPUs (AMD EPYC, Intel Xeon).", "HSE06-D3(BJ) single point in VASP, after a rough start in RPBE, 7 runs (124 to 126 atoms): 738 to 2,194 s each on 32 vCPUs (AMD EPYC, Intel Xeon).", "rev-vdW-DF2 single point of a molecule in VASP, after a rough start in RPBE (2 atoms): 30 s on 8 vCPUs (AMD EPYC).", "RPBE single point of a molecule in VASP, after a rough start in RPBE (2 atoms): 14 s on 8 vCPUs (AMD EPYC).", "HSE06-D3(BJ) single point of a molecule in VASP, after a rough start in RPBE (2 atoms): 28 s on 8 vCPUs (AMD EPYC).", "r²SCAN+rVV10 force constants by finite differences in VASP, 6 runs (124 to 126 atoms): 7,420 to 11,252 s each on 32 vCPUs (AMD EPYC, Intel Xeon).", "r²SCAN+rVV10 force constants by finite differences in VASP (2 atoms): 203 s on 8 vCPUs (AMD EPYC)."]}